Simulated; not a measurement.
{"formula": "YAg2", "space_group": "I4/mmm", "property": "surface energy and work function", "of": {"face": "(1 0 1)", "terminations": ["Y, with Ag at 1.13 Å beneath it as cut", "Ag, with Ag at 1.18 Å beneath it as cut"]}, "method": {"name": "r²SCAN on a slab", "program": "dft", "known_error": "In our r²SCAN tests, work functions were 0.2 eV too low on average and up to 0.7 (37 faces of 16 crystals), and five elements' mean surface energies within 21% of measurement; compounds' are untested."}, "notes": ["The surface stress is rough: in our test on one face of a metal, it went from 0.8 to 1.9 N/m with the mesh and the thickness.", "The cut breaks 27.1 Y–Ag (3.04 to 3.06 Å) and 10.8 Ag–Ag (3.01 Å) bonds per nm², for the two new faces together.", "The slab's two sides differ, so its energy and stress are their means, and any pair of numbers is in the order of the terminations.", "The slab is bare and stoichiometric. A learned potential (PET-OMat) chose its cut and starting positions, from which r²SCAN relaxed it, with its middle held. A reconstruction may have been missed, and no other thickness was tried."], "caution": "The crystal's structure or ground state is in some doubt; see the notes after the results.", "values": {"mean_surface_energy_J_per_m2": 1.39, "work_function_eV": [3.05, 3.91], "mean_tensile_surface_stress_averaged_over_directions_N_per_m": 1.3, "outer_atoms_move_out_from_slab_middle_A": [{"Y": -0.08}, {"Ag": -0.15}]}, "structure": {"cell": {"a": 3.715, "c": 9.226}, "sites": [["Y", "2a", 0, 0, 0], ["Ag", "4e", 0, 0, 0.3291]], "relaxed_in": "r²SCAN", "starting_structure": "a calculated one from the Materials Project", "slab": {"atoms": 15, "thickness_A": 17.2, "surface_cell": {"a": 3.72, "b": 5.31, "gamma": 110.5}}}, "ground_state": {"method": "r²SCAN", "program": "dft", "energy_above_hull_meV_per_atom": 0, "magnetic_order": "none"}, "notes_on_the_results": {"notes": ["Another cut of this face gives 1.37 J/m², as the mean of its two sides.", "Another cut of this face gives 1.38 J/m².", "The remaining notes are on the crystal's structure and ground state.", "Learned potentials relaxed some other structures of this formula and put them higher, and DFT didn't calculate them, so one may still be lower."]}, "run_times": {"this_property": ["The learned potential PET-OMat, first guess at the structure, which DFT may not use (3 atoms): 7 s on 4 vCPUs (AMD EPYC).", "The learned potential PET-OMat, screening and relaxations of candidate slabs, 3 runs (at most 112 atoms): from 17 s (1 face) to 56 s (12 faces) on 16 vCPUs, summing to 99 s.", "r²SCAN relaxation in a fixed cell, 2 runs (cell with vacuum, 4 steps): 34 s (9 atoms, 100 k-points) and 63 s (18 atoms, 49 k-points) on 4 vCPUs (AMD EPYC).", "r²SCAN relaxation in a fixed cell, 3 runs (cell with vacuum, 4 steps): from 19 s (15 atoms, 100 k-points) to 1.8 min (30 atoms, 40 k-points) on 16 vCPUs (AMD EPYC), summing to 2.6 min.", "r²SCAN single point, 4 runs (cell with vacuum): from 22 s (18 atoms, 121 k-points) to 1.9 min (30 atoms, 90 k-points) on 16 vCPUs, summing to 3.4 min.", "r²SCAN single point, 5 runs: from 6 s (3 atoms, 15×15×15 k-mesh) to 54 s (6 atoms, 1,710 k-points) on 4 vCPUs (AMD EPYC), summing to 2.2 min.", "Together these used 2.3 vCPU-hours.", "These runs were for 5 cuts of its faces together."]}}